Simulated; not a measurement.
{"formula": "CsGeBr3", "space_group": "Pm-3m", "property": "surface energy and band edges", "of": {"face": "(2 2 1)", "terminations": ["GeBr2, with CsBr at 0.92 Å beneath it as cut", "CsBr, with GeBr2 at 0.91 Å beneath it as cut"]}, "method": {"name": "r²SCAN+rVV10 on a slab, with HSE06 for the band edges that are marked so", "program": "dft", "known_error": "In our tests on ten faces, ionisation energies were on average 0.4 eV off in HSE06 and 0.8 in r²SCAN, and up to 1.1 and 1.7 too low (MgO), and seven faces' affinities 0.3 and 0.4 eV off on average, and up to 0.9 and 1.2; the surface energy is untested."}, "notes": ["The cut breaks 13.3 Cs–Br (3.88 Å) and 5.5 Ge–Br (2.75 Å) bonds per nm², for the two new faces together.", "The slab's two sides differ, so its energy and stress are their means, and any pair of numbers is in the order of the terminations.", "The slab is bare and stoichiometric. A learned potential (PET-OMat) chose its cut and starting positions, from which r²SCAN+rVV10 relaxed it, with its middle held. A reconstruction may have been missed.", "The remaining notes are on the crystal's structure and ground state.", "A real form can lie above another if it is made at high pressure or temperature. DFT can also misrank two forms, as r²SCAN puts rutile above anatase, and hcp Co above bcc."], "caution": "Some of these results are doubtful; see the notes after them.", "values": {"mean_surface_energy_J_per_m2": null, "ionisation_energy_eV": [4.65, 3.87], "electron_affinity_eV": [4.1, 3.31], "ionisation_energy_hse06_eV": [4.79, 4.02], "electron_affinity_hse06_eV": [3.93, 3.15], "mean_tensile_surface_stress_averaged_over_directions_N_per_m": -0.1, "outer_atoms_move_out_from_slab_middle_A": [{"Br": 0.05, "Ge": -0.16}, {"Cs": -0.26, "Br": 0.03}]}, "structure": {"cell": {"a": 5.493}, "sites": [["Cs", "1a", 0, 0, 0], ["Ge", "1b", 0.5, 0.5, 0.5], ["Br", "3c", 0, 0.5, 0.5]], "relaxed_in": "r²SCAN+rVV10", "starting_structure": "a calculated one from the Materials Project", "slab": {"atoms": 45, "thickness_A": 16.5, "surface_cell": {"a": 7.77, "b": 12.28, "gamma": 71.6}}}, "ground_state": {"method": "r²SCAN+rVV10", "program": "dft", "energy_above_hull_meV_per_atom": 8, "magnetic_order": "none"}, "notes_on_the_results": {"notes": ["Relaxed in a learned potential, the crystal would itself distort in this face's cell. That may have lowered the surface energy by up to 0.03 J/m², so it isn't given as a value. The slab's free planes may have distorted too, so its other values are less sure.", "The surface stress isn't converged with thickness: a thinner slab gives 0.2 N/m.", "Another cut of this face, which the learned potential puts about as low or lower, wasn't calculated to the end or failed a check.", "The remaining notes are on the crystal's structure and ground state.", "The crystal lies 8 meV per atom above another structure of this formula, one from the Materials Project in space group R3m.", "At its size, the gap in r²SCAN+rVV10 is typically 20 to 40% too narrow, by our tests, and can be under half the real one."]}, "run_times": {"this_property": ["The learned potential PET-OMat, first guess at the structure, which DFT may not use (5 atoms): 8 s on 4 vCPUs (AMD EPYC).", "The learned potential PET-OMat, screening and relaxations of candidate slabs, 4 runs (at most 128 atoms): from 47 s (1 face) to 2.4 min (7 faces) on 16 vCPUs, summing to 5.7 min.", "r²SCAN+rVV10 relaxation in a fixed cell, 12 runs (cell with vacuum): from 22 s (50 atoms, 6 k-points, 5 steps) to 3.6 min (90 atoms, 6 k-points, 7 steps) on 16 vCPUs, summing to 15 min.", "r²SCAN+rVV10 single point, 22 runs: from 8 s (5 atoms, 304 k-points) to 3.5 min (90 atoms, 6 k-points, cell with vacuum) on 16 vCPUs, summing to 17 min.", "r²SCAN+rVV10 single point, 2 runs (10 atoms): 10 s (120 k-points) and 37 s (132 k-points) on 4 vCPUs.", "r²SCAN+rVV10 single point with band energies, 6 runs (cell with vacuum): from 72 s (70 atoms, 12 k-points, bands at 14 k-points) to 3.8 min (90 atoms, 8 k-points, bands at 10 k-points) on 16 vCPUs, summing to 16 min.", "r²SCAN+rVV10 single point with band energies, 2 runs (5 atoms, bands at 1 k-point): 6 s (5×5×5 k-mesh) and 8 s (108 k-points) on 4 vCPUs (Intel Xeon).", "HSE06 single point with band energies (5 atoms, 5×5×5 k-mesh, bands at 1 k-point): 13 s on 16 vCPUs (AMD EPYC).", "HSE06 single point, 5 runs (cell with vacuum): from 92 s (60 atoms, 2 k-points) to 13 min (50 atoms, 6 k-points) on 16 vCPUs, summing to 23 min.", "Together these used 21 vCPU-hours.", "These runs were for 6 cuts of its faces together."]}}